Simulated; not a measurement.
{"formula": "Sr3IrO6", "space_group": "R-3", "property": "surface energy and band edges", "of": {"face": "(1 0 -1 1)", "terminations": ["SrO, with O at 0.15 Å beneath it as cut", "O, with Sr at 0.11 Å beneath it as cut"]}, "method": {"name": "r²SCAN on a slab", "program": "dft"}, "notes": ["The cut breaks 12.9 Sr–O (2.45 to 2.57 Å) and 2.1 Ir–O (1.94 Å) bonds per nm², for the two new faces together.", "The slab's two sides differ, so its energy and stress are their means, and any pair of numbers is in the order of the terminations.", "The slab is bare and stoichiometric. A learned potential (PET-OMat) chose its cut.", "The values leave out spin–orbit coupling.", "The remaining notes are on the crystal's structure and ground state.", "With spin–orbit coupling a gap in r²SCAN is usually too narrow, so it needn't be nearer the real one than the gap without.", "The magnetic orders were compared without spin–orbit coupling, which is strong on Ir, and can change which is lowest.", "r²SCAN can choose the wrong magnetic order, or give one to a crystal that really has none."], "caution": "Some of these results are doubtful; see the notes after them.", "structure": {"cell": {"a": 9.841, "c": 11.389}, "sites": [["Sr", "18f", 0.0409, 0.27, 0.2039], ["Ir", "3a", 0, 0, 0], ["Ir", "3b", 0, 0, 0.5], ["O", "18f", 0.0261, 0.1724, 0.9014], ["O", "18f", 0.0255, 0.1768, 0.4059]], "relaxed_in": "r²SCAN", "starting_structure": "a calculated one from the Alexandria database", "slab": {"atoms": 60, "thickness_A": 20.5, "surface_cell": {"a": 6.83, "b": 6.83, "gamma": 92.1}}}, "values": {"mean_surface_energy_J_per_m2": null, "ionisation_energy_eV": null, "electron_affinity_eV": null}, "ground_state": {"method": "r²SCAN", "program": "dft", "energy_above_hull_meV_per_atom": 38, "magnetic_order": "ferrimagnetic"}, "notes_on_the_results": {"notes": ["Those differ slightly, which adds to the error of any difference between the runs, and can by itself fail a check.", "As cut, the slab has an electric field inside, from a polar cut or from charge that passes between its sides, and it wasn't relaxed. Another termination of this face needn't have one. Such a field tilts a slab's levels, and makes its energy depend on its thickness. So its figures are unreliable, and none is given as a value.", "The remaining notes are on the crystal's structure and ground state.", "The crystal lies 38 meV per atom above another structure of this formula, one built by analogy with a form of Sr₃WO₆, in space group P1.", "Its opposed Ir moments are equal, as in an antiferromagnet, and it counts as ferrimagnetic only because no symmetry relates their sites.", "Without a U, the gap in r²SCAN of a compound with moments on an open d shell can be several times too narrow."], "on_the_method": {"known_error": "None applies, since it gives no value."}}, "run_times": {"this_property": ["The learned potential PET-OMat, first guess at the structure, which DFT may not use (20 atoms): 10 s on 4 vCPUs (AMD EPYC).", "The learned potential PET-OMat, screening and relaxations of candidate slabs, 4 runs: from 1.7 min (at most 96 atoms, 1 face) to 5.6 min (at most 96 atoms, 12 faces) on 16 vCPUs (AMD EPYC), summing to 17 min.", "r²SCAN relaxation in a fixed cell, 6 runs (spin-polarised, cell with vacuum): from 1.7 min (60 atoms, 12 k-points, 5 steps) to 6.8 min (120 atoms, 8 k-points, 6 steps) on 16 vCPUs (AMD EPYC), summing to 22 min.", "r²SCAN single point, 22 runs (spin-polarised): from 11 s (20 atoms, 5×5×5 k-mesh) to 16 min (100 atoms, 48 k-points, cell with vacuum) on 16 vCPUs (AMD EPYC), summing to 78 min.", "r²SCAN single point with band energies, 4 runs (spin-polarised): from 8 s (20 atoms, 54 k-points, bands at 1 k-point) to 8.1 min (120 atoms, 15 k-points, bands at 17 k-points, cell with vacuum) on 16 vCPUs (AMD EPYC), summing to 19 min.", "r²SCAN single point with band energies (20 atoms, 3×3×3 k-mesh, bands at 1 k-point, spin-polarised): 12 s on 4 vCPUs (AMD EPYC).", "HSE06 single point with band energies (20 atoms, 3×3×3 k-mesh, bands at 3 k-points, spin-polarised): 40 s on 16 vCPUs (AMD EPYC).", "HSE06 single point, 3 runs (6 k-points, spin-polarised, cell with vacuum): from 5.1 min (60 atoms) to 22 min (80 atoms) on 16 vCPUs (AMD EPYC), summing to 35 min.", "r²SCAN relaxation in a fixed cell, with its SCF unconverged (80 atoms, 8 k-points, spin-polarised, cell with vacuum, 5 steps): 39 min on 16 vCPUs (AMD EPYC).", "r²SCAN relaxation in a fixed cell (80 atoms, 8 k-points, spin-polarised, cell with vacuum, 18 steps): 3.7 h on 32 vCPUs (AMD EPYC).", "Together these used 176 vCPU-hours.", "These runs were for 6 cuts of its faces together."]}}